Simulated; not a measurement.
{"formula": "Cs2WOF5", "space_group": "I4mm", "property": "orbital make-up of the electronic states", "method": {"name": "r²SCAN+U (U = 3 eV on W), with Löwdin's projections of the states", "program": "our DFT code", "known_error": "In our tests on eleven compounds of Cr to Ni, VASP's U, which acts on other orbitals than our DFT code's, gave the d states 1 to 9 points more of the valence edge, in one made the lowest empty state another band's, and moved the d states' centre up by up to 0.4 eV and the anion's p down by up to 0.6 in the five where those were compared, while another choice of orbitals often changes a share by 10 to 60% of itself."}, "notes": ["Our DFT code projects the states on free atoms' orbitals, made orthogonal by Löwdin's method, and our own script averages over energy, so counts and shares are approximate.", "A shell's centre is the mean energy of the middle 80% of its filled states, over all its element's atoms, and its marks are the means around their 10% and 90% points. Its count includes its share of the bonds, so a formally empty shell has one too.", "What a shell has below the lowest energy that is counted, as in the 2s bands of N, O and F, is left out, so its count can be short.", "Energies are from the valence-band top, and states are counted down to −12 eV, or −17 for Cs 5p. A shell may have gaps between its marks, so its centre is a mean and needn't be a level. Weight in a distant band can pull a mark far out, and the centre too.", "The U lowers the filled states of the shell that it acts on and raises the empty ones, so these figures depend on its size.", "The shares of the highest filled and the lowest empty state are means over any states that are degenerate with them. Those within 0.3 eV can differ, since a flatter band nearby can outweigh that state.", "The rest of the states lies in shells that aren't named, such as most elements' outer s, or in no orbital, as between the atoms. Most metals' empty p shells aren't projected on, so their neighbours' counts and shares take in part of that weight.", "The empty d shell of Cs isn't projected on, so the other atoms' shares take in part of that weight.", "These states are calculated without spin–orbit coupling, which would split Cs 5p and W 5d.", "The remaining notes are on the crystal's structure and ground state.", "The gap in r²SCAN+U may be too narrow, but a U on Mo or W can also open a gap in a crystal that is really a metal.", "The magnetic orders were compared without spin–orbit coupling, which is strong on W, and can change which is lowest.", "r²SCAN+U can choose the wrong magnetic order, or give one to a crystal that really has none.", "A U can give moments to a compound with one d electron that really has none, as it does the metal SrVO₃, and VO₂, whose ions really pair."], "caution": "The crystal's structure or ground state is in some doubt; see the notes after the results.", "structure": {"cell": {"a": 6.471, "c": 9.209}, "sites": [["Cs", "4b", 0, 0.5, 0], ["W", "2a", 0, 0, 0.2387], ["O", "2a", 0, 0, 0.0508], ["F", "2a", 0, 0, 0.4577], ["F", "8c", 0.2142, 0.2142, 0.2626]], "relaxed_in": "r²SCAN+U (U = 3 eV on W)", "starting_structure": "a guess, made by putting other elements into another crystal's structure, and relaxing or resizing it with learned potentials"}, "values": {"filled_shells": {"Cs 5p": {"electrons_per_atom": 6.0, "centre_eV": -7.5, "lower_mark_eV": -7.8, "upper_mark_eV": -6.3}, "W 5d": {"electrons_per_atom": 3.1, "centre_eV": -4.85, "lower_mark_eV": -6.9, "upper_mark_eV": 0.0}, "O 2p": {"electrons_per_atom": 4.7, "centre_eV": -3.49, "lower_mark_eV": -5.7, "upper_mark_eV": -3.0}, "F 2p": {"electrons_per_atom": 5.6, "centre_eV": -4.67, "lower_mark_eV": -6.4, "upper_mark_eV": -3.4}}, "shares_within_0.3_eV_of_the_valence_band_top_percent": {"W 5d": 61, "F 2p": 36, "the rest": 3}, "shares_within_0.3_eV_of_the_conduction_band_bottom_percent": {"W 5d": 64, "O 2p": 20, "F 2p": 10, "the rest": 6}, "shares_of_the_highest_filled_state_percent": {"W 5d": 62, "F 2p": 36, "the rest": 2}, "shares_of_the_lowest_empty_state_percent": {"W 5d": 62, "O 2p": 19, "F 2p": 9, "the rest": 10}, "other_spins_edge_below_the_valence_band_top_eV": 3.05, "other_spins_edge_above_the_conduction_band_bottom_eV": 0.52, "top_and_bottom_have_opposite_spins": false}, "ground_state": {"method": "r²SCAN+U", "program": "our DFT code", "energy_above_hull_meV_per_atom": 0, "magnetic_order": "ferromagnetic", "kind_of_order_is_decided_in_this_method": false}, "notes_on_the_results": {"notes": ["The highest energy at which Cs 5p holds most of the states is −7.18 eV, and the next band begins 0.50 eV above that.", "The remaining notes are on the crystal's structure and ground state.", "The magnetic order is undecided, since the lowest states are too close to rank with confidence.", "The gap depends on the order: in r²SCAN+U and on the same k-points, another state, with opposed spins and no net moment, has a gap that is 0.08 eV wider.", "The electrons with a U may settle in several states, and this is the lowest that a search found in this cell."]}, "run_times": {"this_property": ["Our DFT code, r²SCAN+U single point with density of states (9 atoms, 6×6×6 k-mesh, 12×12×12 k-mesh for the density of states, spin-polarised): 73 s on 16 vCPUs (Intel Xeon)."]}}